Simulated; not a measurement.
{"formula": "MgPd5P", "space_group": "P4/mmm", "property": "phonon-limited electrical resistivity", "method": {"name": "Harmonic phonons and their coupling to the electrons by linear response in r²SCAN, without spin–orbit coupling, and then the Boltzmann equation, whose result our own script scales to the converged plasma energy", "program": "dft", "known_error": "In our tests it gave 0.35 to 1.6 times the measured resistivities of 37 compounds, and typically 0.85 times."}, "notes": ["The mesh of phonons stands for a supercell 12 Å wide. The electrons' smearing of 0.4 eV, with which the phonons were calculated, can hide a weak charge-density wave. For the sums over the Fermi surface, the phonons and their coupling were interpolated onto a much denser mesh.", "The resistivity that is given without an axis is the inverse of the conductivity's mean over directions, the mean free path is a mean too, and the plasma energy a root mean square.", "In our tests on 20 superconductors, λ in r²SCAN was typically 1.5 times the value inferred from experiment."], "structure": {"cell": {"a": 3.907, "c": 6.91}, "sites": [["Mg", "1a", 0, 0, 0], ["Pd", "1c", 0.5, 0.5, 0], ["Pd", "4i", 0, 0.5, 0.2962], ["P", "1d", 0.5, 0.5, 0.5]], "relaxed_in": "r²SCAN", "starting_structure": "a calculated one from the Materials Project"}, "values": {"resistivity_300K_microohm_cm": 11, "resistivity_by_axis_300K_microohm_cm": {"a": 13, "c": 8.8}, "resistivity_rise_300K_percent_per_K": 0.37, "resistivity_77K_microohm_cm": 1.7, "resistivity_of_8nm_wire_along_best_of_three_axes_300K_microohm_cm": 18, "current_weighted_mean_free_path_300K_nm": 18, "drude_lifetime_300K_fs": 25, "electronic_thermal_conductivity_by_wiedemann_franz_300K_W_per_m_K": 66, "plasma_energy_eV": 4.2, "plasma_energy_by_axis_eV": {"a": 3.9, "c": 4.7}, "root_mean_square_fermi_speed_1e6_m_per_s": 0.63, "states_of_both_spins_at_fermi_level_per_eV_per_atom": 0.25, "electron_phonon_coupling_lambda": 0.18, "transport_electron_phonon_coupling": 0.18, "phonon_energy_below_which_half_of_the_transport_coupling_lies_meV": 16, "phonon_energy_below_which_half_of_the_resistivity_at_77K_lies_meV": 12}, "ground_state": {"method": "r²SCAN", "program": "dft", "energy_above_hull_meV_per_atom": 0, "magnetic_order": "none"}, "notes_on_the_results": {"notes": ["In μΩ cm, the resistivity is 1207 times the transport coupling, λ_tr, over the square of the plasma energy in eV, times 0.95 for how fully 300 K excites the phonons, and times 0.95 for the rest: the current favours the states that scatter least, and the bands change within kT of the Fermi level. The rise with temperature and the value at 77 K are by Ziman's formula, which at 77 K lay 10 to 80% above the full Boltzmann equation in our tests.", "The wire is a square one along c, the best of three directions at right angles, whose walls scatter every electron diffusely. Wires in other directions may differ: in our two tests on cubic metals, they gave up to 7% more in NiAl, and about twice as much in ReO₃.", "The mean free path isn't scaled to the converged plasma energy, and its convergence with the mesh for the Fermi surface wasn't checked. With an eighth of the points on the mesh for the Fermi surface, the resistivity comes out 4% lower, and changes by up to 6% along single directions, and the wire's differs by 4%. That is usually mostly the coarser mesh's own error, and no error bar. The full mesh's density of states is within 3% of the converged one. The phonons' own mesh wasn't refined. At q = (0.5, 0, 0), q = (0.5, 0, 0.5), q = (0.5, 0.5, 0) and q = (0.5, 0.5, 0.5) in the reciprocal axes of the cell that is given, where a distortion would double the primitive cell, the phonons are merely interpolated, so an instability there could be missed."]}, "run_times": {"this_property": ["r²SCAN single point, 2 runs (7 atoms): 6 s (96 k-points) and 14 s (810 k-points) on 4 vCPUs (AMD EPYC).", "r²SCAN relaxation (7 atoms, 384 k-points, 2 steps): 12 s on 4 vCPUs (AMD EPYC).", "r²SCAN DFPT electron–phonon coupling with its ground state, Boltzmann resistivity and Eliashberg equations (7 atoms, 486 k-points, 18-point q-mesh, 9,216-point fine k- and q-mesh): 45 min on 60 vCPUs (Intel Xeon).", "Together these used 45 vCPU-hours."]}}